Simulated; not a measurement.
{"title": "On NiCl₂(10-14), SiI(CH₃)₃ hands one I to one Ni atom, and leaves with one of the surface's halogen atoms", "sort": "barrier of a ligand exchange", "process": "A model of a step in thermal atomic layer etching. Materials and reagents are varied systematically, so this pair needn't be a known or workable etch.", "equation": "Cl* + SiI(CH₃)₃ → I* + SiCl(CH₃)₃", "notation": "A star marks what is bound to the surface. Each gas is the one written molecule, though some would condense or form dimers, as those of Al and Ga do strongly.", "surface": "NiCl₂(10-14). The reacting atom is one of the top Ni atoms, chosen for its low coordination. It starts with 5 Cl as neighbours, of which no Cl is terminal. Only paths that hand the ligand to that atom were searched.", "series": [{"series": "On chlorides, heavier halides and chlorinated surfaces, SiI(CH₃)₃ hands one I to a metal atom, and leaves with one of the surface's halogen atoms", "what_changes": "the surface", "here": "NiCl₂(10-14)"}, {"series": "On the (10-14) face of a dichloride of the CdCl₂ type, SiI(CH₃)₃ hands one I to a metal atom, and leaves with one of the surface's halogen atoms", "what_changes": "the compound", "here": "NiCl₂"}], "method": {"slab": "The slab was cut from the crystal, at r²SCAN+rVV10's lattice, as a stoichiometric and nonpolar one whose ending the learned potential PET-MAD chose. Both its sides were relaxed in r²SCAN+rVV10 before its lowest atoms were held. Its ions start in high spin, all parallel. The searches for lower electronic states keep that order, and no Hubbard U is used. For this record DFT relaxed all but the 18 held atoms of the slab's 72 (Ni₂₄Cl₄₈), in a periodic cell of 12.48 by 12.48 Å at 112° (1.44 nm²) that is 27.5 Å high.", "dft": "Plane-wave PAW DFT, with a cutoff of 510 eV (around which the plane waves fade out), the Γ point alone, Gaussian smearing of 0.02 eV and a dipole correction. Each gas is one molecule in a box, at the same cutoff. Structures were converged on r²SCAN+rVV10's own forces, to 0.03 eV/Å unless a doubt says otherwise, by our optimiser, in which a learned potential only chooses the next point. Each energy is then a single point with a search for lower electronic states, magnetic ones included. The values in HSE06-D3(BJ), rev-vdW-DF2 and RPBE are such single points on r²SCAN+rVV10's structures, and not those methods' own minima or saddles. RPBE has no dispersion term, so can put a state that dispersion binds, as it does a large adsorbed molecule, far too high.", "search": "Paths were searched with the potential PET-MAD (PET-MAD-S 1.6, learned from r²SCAN without spin), with D3(BJ) added. From 16 choices of reacting atoms it relaxed 237 poses with the bonds half made, tried to climb from 39 of them to saddles, and drove the bonds from 20 other starts, and found 25 paths, repeats included. The choices were of these sorts: Si goes to a bridging Cl of the same Ni atom; Si goes to a bridging Cl that isn't bonded to that Ni atom. One of the lowest paths was then tried in DFT. Each saddle has a negative curvature in DFT, and was followed down on both sides. A lower path, or another reaction altogether, may exist. Any barrier between the gas and the path's start wasn't searched for in DFT. Where a path's products lie above its saddle, it was ranked mostly by their energy in the potential. That potential was shown Mg in place of Ni, and Zn for the reacting atom. The potential also searched for deeper bound states, from about 30 starts in which the ligand had already passed. By the potential, none was deep enough for its rise to the products to exceed the path's largest.", "zero_point_terms": "They are harmonic, from the vibrations of 12 atoms at and around the reacting bonds, with all the others held. None is given for a value whose free molecule isn't wholly among those atoms."}, "known_errors": ["This sort missed our check against the temperatures at which chlorosilanes begin to exchange Cl for F on fluoride powders, which tests only an order. Over 14 cases, the path's highest point over the free reagent in r²SCAN+rVV10 put 16 of 22 like pairs (73%) in the measured order, where the mark was 75% and chance gives 50%. No other reagent or sort of surface was tested. Si(CH₃)₄, which doesn't react, lay above SiCl₄ on 5 of the 5 fluorides that have both values, where the mark was 5 of 6. No single step's measured barrier was found.", "A search with twice the effort and another seed led DFT to a highest saddle or a product over 0.1 eV lower in 8 of 28 repeated cases (by up to 1.19 eV), and to another sort of outcome in 3. On bare oxides alone, it found a lower one in 4 of 7. A finer k-mesh changed 14 cases' energies by 0.003 eV on average (0.4% of their mean size), and by at most 0.01.", "Molecules and crystals passed our check of the changes between like cases, against measured or tabulated enthalpies, which include the vibrations that these energies lack. r²SCAN+rVV10's mean errors, with their shares of the enthalpies' mean size, were 0.17 eV (5%) for 19 sublimations of halides, 0.10 eV (9%) for 13 gaseous dimers and adducts, 0.31 eV (33%) for 9 gas reactions that each exchange two to four F for Cl (half of it from InF₃ alone) and 0.33 eV (35%) for 4 reactions that form gaseous acetylacetonates. In the first two groups its values mostly lie above the enthalpies. On r²SCAN+rVV10's structures the four shares were 4, 8, 50 and 52% in HSE06-D3(BJ); 11, 10, 39 and 46% in rev-vdW-DF2; 43, 42, 41 and 53% in RPBE; 4, 5, 35 and 24% in ωB97M-V.", "Energies are electronic ones, extrapolated to no smearing, with no zero-point, thermal or entropy terms and no spin–orbit coupling. They hold for this slab and coverage, and the slab's size wasn't varied for this case."], "doubts": ["Some of these results are doubtful; see the notes after them."], "reacting_bonds": {"site_and_mechanism": "Si goes to a bridging Cl of the same Ni atom", "bonds_to_form": ["I74–Ni23", "Si73–Cl66"], "bonds_to_break": ["Si73–I74"], "bonds_free_to_break_or_stay": ["Cl66–Ni23"]}, "outcome": "One saddle was found on the path.", "values": [{"quantity": "barrier", "definition": "The energy of the saddle less that of the path's start.", "eV": {"r²SCAN+rVV10": 1.07, "HSE06-D3(BJ)": 1.11, "rev-vdW-DF2": 0.96, "RPBE": 1.2}, "agreement": "The slab's 3 methods with dispersion span 0.15 eV, or 14% of r²SCAN+rVV10's value.", "zero_point_term_to_add_eV": {"r²SCAN+rVV10": -0.01}}, {"quantity": "saddle's energy from the gas", "definition": "The energy of the saddle less that of the reactants apart. It's negative where the saddle lies below the gas's level.", "eV": {"r²SCAN+rVV10": 0.3, "HSE06-D3(BJ)": 0.28, "rev-vdW-DF2": 0.22, "RPBE": 1.33}, "agreement": "The slab's 3 methods with dispersion agree on the sign, and span 0.08 eV, or 27% of r²SCAN+rVV10's value. RPBE, without dispersion, has the same sign as r²SCAN+rVV10."}, {"quantity": "reverse barrier", "definition": "The energy of the saddle less that of the path's end.", "eV": {"r²SCAN+rVV10": 0.48, "HSE06-D3(BJ)": 0.53, "rev-vdW-DF2": 0.48, "RPBE": 0.55}, "agreement": "The slab's 3 methods with dispersion span 0.05 eV, or 10% of r²SCAN+rVV10's value.", "zero_point_term_to_add_eV": {"r²SCAN+rVV10": -0.01}}, {"quantity": "largest rise", "definition": "Each method's own largest rise from one state to a later one, between the reactants and the products, among the states that it calculated. In r²SCAN+rVV10 it's from the path's start to the saddle.", "eV": {"r²SCAN+rVV10": 1.07, "HSE06-D3(BJ)": 1.11, "rev-vdW-DF2": 0.96, "RPBE": 1.33}, "agreement": "The slab's 3 methods with dispersion span 0.15 eV, or 14% of r²SCAN+rVV10's value.", "zero_point_term_to_add_eV": {"r²SCAN+rVV10": -0.01}}, {"quantity": "adsorption energy", "definition": "The energy of the path's start less that of the reactants apart. It's negative where the gas binds, before it reacts. Only places near the reacting sites were searched.", "eV": {"r²SCAN+rVV10": -0.77, "HSE06-D3(BJ)": -0.83, "rev-vdW-DF2": -0.73, "RPBE": 0.13}, "agreement": "The slab's 3 methods with dispersion agree on the sign, and span 0.10 eV, or 13% of r²SCAN+rVV10's value. RPBE, without dispersion, has the opposite sign to r²SCAN+rVV10."}, {"quantity": "reaction energy", "definition": "The energy of the products apart less that of the reactants apart. It's negative where the step releases energy. The surface after was relaxed from this path's end, and may not be in its lowest form.", "eV": {"r²SCAN+rVV10": -0.3, "HSE06-D3(BJ)": -0.34, "rev-vdW-DF2": -0.4, "RPBE": -0.22}, "agreement": "The slab's 3 methods with dispersion agree on the sign, and span 0.10 eV, or 33% of r²SCAN+rVV10's value. RPBE, without dispersion, has the same sign as r²SCAN+rVV10."}, {"quantity": "reaction energy before anything leaves", "definition": "The energy of the path's end less that of the reactants apart.", "eV": {"r²SCAN+rVV10": -0.17, "HSE06-D3(BJ)": -0.25, "rev-vdW-DF2": -0.26, "RPBE": 0.78}, "agreement": "The slab's 3 methods with dispersion agree on the sign, and span 0.09 eV, or 53% of r²SCAN+rVV10's value. RPBE, without dispersion, has the opposite sign to r²SCAN+rVV10."}, {"quantity": "desorption energy of what leaves", "definition": "The energy of the products apart less that of the path's end. It includes the surface's relaxation afterwards, and no barrier to it was searched for.", "eV": {"r²SCAN+rVV10": -0.12, "HSE06-D3(BJ)": -0.09, "rev-vdW-DF2": -0.14, "RPBE": -1.0}, "agreement": "The slab's 3 methods with dispersion agree on the sign, and span 0.05 eV, or 42% of r²SCAN+rVV10's value. RPBE, without dispersion, has the same sign as r²SCAN+rVV10."}], "rate_constants": {"about": "log₁₀ of rates in s⁻¹ over one saddle at one site, by harmonic transition-state theory. Each takes its method's energies, and r²SCAN+rVV10's quantum vibrations of the atoms that the zero-point terms cover, with those under 50 cm⁻¹ raised to that. The spread is that of the methods with dispersion. It isn't the whole error, since tunnelling, other paths, anharmonic motion and the other atoms' entropy are left out. None is given where a barrier is too low for the theory, or from a molecule that the method binds by under 3kT. They haven't been checked against measurements, and aren't rates of growth or etching.", "tables": [{"of": "From the path's start over the saddle. The molecule can desorb instead, so this doesn't rank gases by how readily they react.", "rates": [{"celsius": 150, "log10_per_second": {"r²SCAN+rVV10": -0.3, "HSE06-D3(BJ)": -0.7, "rev-vdW-DF2": 1.1, "RPBE": null}, "spread_in_decades": 1.8}, {"celsius": 250, "log10_per_second": {"r²SCAN+rVV10": 2.1, "HSE06-D3(BJ)": 1.8, "rev-vdW-DF2": 3.3, "RPBE": null}, "spread_in_decades": 1.5}, {"celsius": 350, "log10_per_second": {"r²SCAN+rVV10": 3.8, "HSE06-D3(BJ)": 3.5, "rev-vdW-DF2": 4.7, "RPBE": null}, "spread_in_decades": 1.2}]}]}, "states": {"about": "All of these are r²SCAN+rVV10's, unless a key names another method. An atom's number is its place in the cell, and a bonded neighbour is any atom within about 1.3 times the sum of the covalent radii, which at a saddle can be a mere contact. Energies count from the surface before the step, with any arriving gas far away. An imaginary wavenumber is from DFT's curvature along a direction that the optimiser's model gave, so its size is a lower limit. Atoms' moments are Hirshfeld's. A slab's gap and edges are those of the whole thin slab at its k-points, surface states and underside included, so they aren't the material's own. Where a molecule has no bound empty level, its LUMO is a state of its box. The dipole is the whole cell's, and is positive where its positive end is on top.", "in_order": [{"state": "the surface before the step", "is": "a minimum", "lengths_Å": {"Cl66–Ni23": 2.3}, "bonded_neighbours_Å": {"Ni23": "Cl66 2.30, Cl61 2.30, Cl48 2.32, Cl57 2.41, Cl58 2.41", "Cl66": "Ni23 2.30, Ni22 2.30"}, "bader_charges_e": {"Ni23": 1.11, "Cl66": -0.57}, "moments_muB": {"cell": 48.0, "Ni23": 1.62}, "gap_eV": {"r²SCAN+rVV10": 1.77, "HSE06-D3(BJ)": 3.66}, "band_edges_from_the_vacuum_eV": {"r²SCAN+rVV10": {"highest_filled": -6.74, "lowest_empty": -4.97}, "HSE06-D3(BJ)": {"highest_filled": -7.54, "lowest_empty": -3.88}}, "dipole_e_Å": 0.0}, {"state": "the arriving gas", "is": "a molecule of SiC₃H₉I", "lengths_Å": {"Si73–I74": 2.48}, "bonded_neighbours_Å": {"Si73": "C79 1.86, C83 1.86, C75 1.86, I74 2.48", "I74": "Si73 2.48"}, "bader_charges_e": {"Si73": 2.79, "I74": -0.67}, "homo_lumo_gap_eV": {"r²SCAN+rVV10": 6.0, "HSE06-D3(BJ)": 6.22}}, {"state": "the path's start", "is": "a minimum", "energy_eV": -0.77, "lengths_Å": {"I74–Ni23": 2.83, "Si73–Cl66": 3.85, "Si73–I74": 2.54, "Cl66–Ni23": 2.34}, "bonded_neighbours_Å": {"Ni23": "Cl66 2.34, Cl61 2.34, Cl58 2.43, Cl48 2.44, Cl57 2.44, I74 2.83", "Cl66": "Ni22 2.30, Ni23 2.34", "Si73": "C79 1.85, C75 1.85, C83 1.86, I74 2.54", "I74": "Si73 2.54, Ni23 2.83"}, "bader_charges_e": {"Ni23": 1.07, "Cl66": -0.59, "Si73": 2.78, "I74": -0.54, "sum over the atoms from the gas": 0.15}, "moments_muB": {"cell": 48.0, "Ni23": 1.58}, "gap_eV": {"r²SCAN+rVV10": 1.69, "HSE06-D3(BJ)": 3.58}, "dipole_e_Å": 0.63}, {"state": "the saddle", "is": "a saddle", "energy_eV": 0.3, "lengths_Å": {"I74–Ni23": 2.62, "Si73–Cl66": 2.55, "Si73–I74": 3.14, "Cl66–Ni23": 2.44}, "angles_deg": {"Si73–I74–Ni23": 87, "Cl66–Ni23–I74": 86, "I74–Si73–Cl66": 74, "Ni23–Cl66–Si73": 106}, "imaginary_wavenumber_per_cm": 109, "bonded_neighbours_Å": {"Ni23": "Cl61 2.35, Cl58 2.41, Cl66 2.44, Cl57 2.47, Cl48 2.50, I74 2.62", "Cl66": "Ni22 2.38, Ni23 2.44, Si73 2.55", "Si73": "C79 1.85, C75 1.86, C83 1.86, Cl66 2.55", "I74": "Ni23 2.62"}, "bader_charges_e": {"Ni23": 1.03, "Cl66": -0.62, "Si73": 2.73, "I74": -0.46}, "moments_muB": {"cell": 48.0, "Ni23": 1.55}, "gap_eV": {"r²SCAN+rVV10": 1.12, "HSE06-D3(BJ)": 2.58}, "dipole_e_Å": 0.31}, {"state": "the path's end", "is": "a minimum", "energy_eV": -0.17, "lengths_Å": {"I74–Ni23": 2.6, "Si73–Cl66": 2.21, "Si73–I74": 4.11, "Cl66–Ni23": 2.85}, "bonded_neighbours_Å": {"Ni23": "Cl61 2.32, Cl58 2.34, Cl57 2.44, Cl48 2.60, I74 2.60", "Cl66": "Si73 2.21, Ni22 2.43", "Si73": "C79 1.85, C75 1.85, C83 1.85, Cl66 2.21", "I74": "Ni23 2.60"}, "bader_charges_e": {"Ni23": 1.0, "Cl66": -0.71, "Si73": 2.91, "I74": -0.5}, "moments_muB": {"cell": 48.0, "Ni23": 1.56}, "gap_eV": {"r²SCAN+rVV10": 0.49, "HSE06-D3(BJ)": 1.89}, "dipole_e_Å": 0.11}, {"state": "the surface after the step", "is": "a minimum", "lengths_Å": {"I74–Ni23": 2.6}, "bonded_neighbours_Å": {"Ni23": "Cl61 2.31, Cl48 2.33, Cl58 2.39, Cl57 2.44, I74 2.60", "I74": "Ni22 2.60, Ni23 2.60"}, "bader_charges_e": {"Ni23": 1.02, "I74": -0.34}, "moments_muB": {"cell": 48.0, "Ni23": 1.58}, "gap_eV": {"r²SCAN+rVV10": 1.51, "HSE06-D3(BJ)": 3.22}, "band_edges_from_the_vacuum_eV": {"r²SCAN+rVV10": {"highest_filled": -6.49, "lowest_empty": -4.98}, "HSE06-D3(BJ)": {"highest_filled": -7.14, "lowest_empty": -3.92}}, "dipole_e_Å": 0.0, "other_bonds_since_the_reactants": "Ni22–I74 formed"}, {"state": "the leaving gas", "is": "a molecule of SiC₃H₉Cl", "lengths_Å": {"Si73–Cl66": 2.08}, "bonded_neighbours_Å": {"Cl66": "Si73 2.08", "Si73": "C79 1.86, C83 1.86, C75 1.86, Cl66 2.08"}, "bader_charges_e": {"Cl66": -0.81, "Si73": 2.96}, "homo_lumo_gap_eV": {"r²SCAN+rVV10": 7.09, "HSE06-D3(BJ)": 7.35}}]}, "structures": {"about": "Positions in Å of the reacting groups and the atoms that hold them, with the vacuum along +z. The minima and saddles are r²SCAN+rVV10's. The slab is periodic in its plane, so two bonded atoms may be printed a cell apart.", "the path's start": "Ni22 6.79 3.92 13.45; Ni23 9.67 1.99 13.66; Cl48 9.74 2.10 11.23; Cl57 9.13 4.37 13.55; Cl58 12.06 2.39 13.57; Cl61 10.27 -0.27 13.72; Cl66 7.34 1.70 13.69; Si73 7.94 0.69 17.36; I74 9.79 2.18 16.48; C75 6.36 1.65 17.25; H76 6.43 2.60 17.79; H77 6.08 1.86 16.22; H78 5.55 1.07 17.71; C79 7.91 -0.86 16.34; H80 8.86 -1.39 16.38; H81 7.13 -1.53 16.74; H82 7.68 -0.66 15.30; C83 8.42 0.38 19.13; H84 7.65 -0.23 19.60; H85 9.37 -0.16 19.21; H86 8.51 1.31 19.68", "the saddle": "Ni22 6.82 4.03 13.54; Ni23 9.78 2.08 13.82; Cl48 9.74 2.12 11.32; Cl57 9.15 4.45 13.57; Cl58 12.15 2.43 13.56; Cl61 10.30 -0.21 13.79; Cl66 7.37 1.77 14.05; Si73 6.96 1.05 16.46; I74 9.83 2.33 16.42; C75 5.15 1.09 16.04; H76 4.73 2.09 16.20; H77 4.90 0.78 15.03; H78 4.67 0.42 16.75; C79 7.69 -0.65 16.31; H80 8.69 -0.71 16.73; H81 7.02 -1.33 16.86; H82 7.73 -0.98 15.27; C83 7.02 1.85 18.14; H84 6.14 1.51 18.69; H85 7.93 1.60 18.69; H86 6.97 2.94 18.07", "the path's end": "Ni22 6.77 4.05 13.56; Ni23 10.00 2.17 13.97; Cl48 9.75 2.13 11.38; Cl57 9.10 4.41 13.64; Cl58 12.27 2.48 13.50; Cl61 10.35 -0.12 13.92; Cl66 7.19 1.71 14.07; Si73 6.53 1.45 16.17; I74 10.48 2.56 16.49; C75 4.74 0.98 16.18; H76 4.11 1.70 15.67; H77 4.57 -0.01 15.76; H78 4.44 0.96 17.24; C79 7.58 0.05 16.73; H80 8.65 0.27 16.69; H81 7.32 -0.20 17.76; H82 7.38 -0.83 16.11; C83 6.76 3.13 16.91; H84 6.69 3.06 17.99; H85 7.73 3.57 16.67; H86 5.95 3.80 16.57"}, "notes_on_the_results": {"doubts": ["What leaves is still bonded at the path's end (Ni22–Cl66), yet its leaving costs little or nothing. The surface's rearrangement afterwards probably hides that cost, so the desorption energy and the largest rise may be far too low."]}, "run_times": ["search for a molecule's low forms with the learned potential OrbMol-v2, 2 runs (14 atoms): 24 to 32 s each on 8 vCPUs (AMD EPYC).", "search for the step's paths with the learned potential PET-MAD and D3(BJ) (86 atoms): 2,654 s on 16 vCPUs (AMD EPYC).", "r²SCAN+rVV10 relaxation, with the learned potential PET-MAD choosing the steps, 12 runs (72 to 86 atoms): 152 to 670 s each on 16 vCPUs (AMD EPYC, Intel Xeon).", "r²SCAN+rVV10 single point, with a search for lower electronic states, 15 runs (72 to 86 atoms): 85 to 537 s each on 16 vCPUs (AMD EPYC, AMD EPYC 9755, Intel Xeon).", "r²SCAN+rVV10 relaxation of a molecule in the DFT code, with the learned potential PET-MAD choosing the steps, 3 runs (14 atoms): 28 to 39 s each on 8 vCPUs (AMD EPYC).", "r²SCAN+rVV10 single point of a molecule in the DFT code, with a search for lower electronic states, 5 runs (14 atoms): 40 to 63 s each on 8 vCPUs (AMD EPYC).", "r²SCAN+rVV10 search for saddles and their ends in the DFT code, with the learned potential PET-MAD choosing the steps (86 atoms): 4,810 s on 16 vCPUs (Intel Xeon).", "rev-vdW-DF2 single point of a molecule in the DFT code, with a search for lower electronic states, 4 runs (14 atoms): 33 to 134 s each on 8 vCPUs (AMD EPYC, Intel Xeon).", "RPBE single point of a molecule in the DFT code, with a search for lower electronic states, 4 runs (14 atoms): 15 to 30 s each on 8 vCPUs (AMD EPYC, Intel Xeon).", "HSE06-D3(BJ) single point of a molecule in the DFT code, with a search for lower electronic states, 3 runs (14 atoms): 42 to 60 s each on 8 vCPUs (AMD EPYC, Intel Xeon).", "rev-vdW-DF2 single point, with a search for lower electronic states, 3 runs (72 atoms): 58 to 115 s each on 16 vCPUs (AMD EPYC).", "RPBE single point, with a search for lower electronic states, 3 runs (72 atoms): 45 to 62 s each on 16 vCPUs (AMD EPYC).", "HSE06-D3(BJ) single point, with a search for lower electronic states, 3 runs (72 atoms): 19 to 25 s each on one H200.", "rev-vdW-DF2 single points on 4 structures in the DFT code, with a search for lower electronic states (86 atoms): 710 s on 16 vCPUs (AMD EPYC).", "RPBE single points on 4 structures in the DFT code, with a search for lower electronic states (86 atoms): 216 s on 16 vCPUs (AMD EPYC).", "HSE06-D3(BJ) single points on 4 structures in the DFT code, with a search for lower electronic states (86 atoms): 93 s on one H100.", "r²SCAN+rVV10 force constants by finite differences in the DFT code, 5 runs (72 to 86 atoms): 722 to 3,402 s each on 16 vCPUs (AMD EPYC, Intel Xeon).", "r²SCAN+rVV10 force constants by finite differences in the DFT code, 2 runs (14 atoms): 192 to 196 s each on 8 vCPUs (AMD EPYC).", "search for bound states with the learned potential PET-MAD and D3(BJ) (86 atoms): 143 s on 16 vCPUs (Intel Xeon).", "ωB97M-V single point, with a search for lower electronic states, 2 runs (72 atoms): 47 to 49 s each on one H200.", "search for low forms with the learned potential PET-MAD and D3(BJ) (72 atoms): 386 s on 16 vCPUs (Intel Xeon).", "anneals by molecular dynamics, and relaxations with a learned potential, and not DFT (72 atoms): 89 s on one shared H100.", "r²SCAN+rVV10 relaxation of a molecule in the DFT code, with the learned potential OrbMol-v2 choosing the steps, 2 runs (14 atoms): 33 to 37 s each on 16 vCPUs (AMD EPYC).", "HSE06-D3(BJ) single point of a molecule in the DFT code, with a search for lower electronic states (14 atoms): 11 s on one H100.", "ωB97M-V single point of a molecule in the DFT code, with a search for lower electronic states (14 atoms): 19 s on one H100.", "a run of the DFT code that needed more memory (14 atoms): 87 s on 8 vCPUs (AMD EPYC).", "ωB97M-V single point of a molecule in the DFT code, with a search for lower electronic states (14 atoms): 19 s on one H200."]}